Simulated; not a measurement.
{"formula": "Ti3Mn2In", "space_group": "P4/mmm", "property": "surface energy and work function", "of": {"face": "(1 0 0)", "terminations": ["Mn2In, with 3 Ti at 1.53 Å beneath it as cut", "3 Ti, with Mn2In at 1.53 Å beneath it as cut"]}, "method": {"name": "r²SCAN on a slab", "program": "dft", "known_error": "In our r²SCAN tests, work functions were 0.2 eV too low on average and up to 0.7 (37 faces of 16 crystals), and five elements' mean surface energies within 21% of measurement; compounds' are untested."}, "notes": ["The slab has no spin, so any moment that Mn would take up at the face is left out.", "The surface stress is rough: in our test on one face of a metal, it went from 0.8 to 1.9 N/m with the mesh and the thickness.", "The slab's two sides differ, so its energy and stress are their means, and any pair of numbers is in the order of the terminations.", "The slab is bare and stoichiometric. A learned potential (PET-OMat) chose its cut and starting positions, from which r²SCAN relaxed it, with its middle held. A reconstruction may have been missed, and no other thickness was tried."], "values": {"mean_surface_energy_J_per_m2": 2.47, "work_function_eV": [3.72, 3.74], "mean_tensile_surface_stress_averaged_over_directions_N_per_m": 1.7, "outer_atoms_move_out_from_slab_middle_A": [{"Mn": -0.3, "In": 0.2}, {"Ti": {"least": -0.25, "greatest": -0.08}}]}, "structure": {"cell": {"a": 3.057, "c": 9.637}, "sites": [["Ti", "1a", 0, 0, 0], ["Ti", "2g", 0, 0, 0.2916], ["Mn", "2h", 0.5, 0.5, 0.1591], ["In", "1d", 0.5, 0.5, 0.5]], "relaxed_in": "r²SCAN", "starting_structure": "a calculated one from the Open Quantum Materials Database", "slab": {"atoms": 30, "thickness_A": 15.3, "surface_cell": {"a": 3.06, "b": 9.64, "gamma": 90.0}}}, "ground_state": {"method": "r²SCAN", "program": "dft", "energy_above_hull_meV_per_atom": 46, "magnetic_order": "none"}, "notes_on_the_results": {"notes": ["The cut breaks 27.2 Ti–Mn (2.51 to 2.65 Å), 13.6 Ti–In (2.95 Å), 10.2 Ti–Ti (3.06 Å), 6.8 Mn–Mn (3.06 Å) and 3.4 In–In (3.06 Å) bonds per nm², for the two new faces together.", "Another cut of this face gives 2.24 J/m²."]}, "run_times": {"this_property": ["The learned potential PET-OMat, first guess at the structure, which DFT may not use (6 atoms): 11 s on 4 vCPUs (AMD EPYC).", "The learned potential PET-OMat, screening and relaxations of candidate slabs, 3 runs (at most 112 atoms): from 72 s (1 face) to 3.9 min (13 faces) on 16 vCPUs (AMD EPYC), summing to 6.4 min.", "r²SCAN relaxation in a fixed cell, 5 runs (cell with vacuum): from 13 s (12 atoms, 144 k-points, 4 steps) to 3.1 min (60 atoms, 24 k-points, 6 steps) on 16 vCPUs (AMD EPYC), summing to 9.1 min.", "r²SCAN single point, 4 runs: from 28 s (6 atoms, 2,268 k-points) to 87 s (6 atoms, 2,484 k-points) on 4 vCPUs (Intel Xeon), summing to 4.1 min.", "r²SCAN single point, 6 runs: from 18 s (12 atoms, 1,188 k-points) to 2.1 min (60 atoms, 54 k-points, cell with vacuum) on 16 vCPUs (AMD EPYC), summing to 7.0 min.", "Together these used 6.3 vCPU-hours.", "These runs were for 5 cuts of its faces together."]}}